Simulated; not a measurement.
{"material": "amorphous Ca₀.₆Si₀.₄O₁.₂N₀.₁₃ on 4H-SiC", "family": "amorphous insulators on GaN and silicon carbide", "design": {"channel": "4H-SiC", "host": "Ca", "guest": "Si", "share": 0.4, "nitrogen": 0.1}, "what": "one periodic stack of amorphous Ca₀.₆Si₀.₄O₁.₂N₀.₁₃ and 4H-SiC(0001), with two interfaces", "formula": "Ca28C120H24N8O66Si139", "method": "Quenched from the melt with the learned potential PET-MAD, and partly relaxed in r²SCAN with the channel's inner planes held. The barriers use this stack's line-up, HSE06 edges for the channel, and dielectric-dependent PBE0 edges for the vibrating glass. The channel is two mirrored halves, whose backs are capped with hydrogen and face each other across a gap.", "check_against_measurements": {"summary": "Barriers for holes were compared with 18 photoemission values from three groups, mostly of simple oxides on GaN. A change of insulator within one group's values was 0.63 eV off, against 1.03 eV for predicting no change, but among the metal oxides alone it was hardly better than predicting no change. Barriers for electrons failed the same check (1.6 eV off, no better than no change), and oxynitrides, the interface's own dipole and the other properties are unchecked.", "properties": {"barrier for holes": {"bar": "missed, with an error in a change of 0.63 eV, where 0.5 was allowed and predicting no change gives 1.03", "least_change_taken_as_resolved": "0.65 eV"}}, "failed": {"barrier for electrons": "an error in a change of 1.63 eV, against a bar of 0.50 and 1.60 for predicting no change"}}, "known_limit": "Against 12 measured cases on GaN and SiC, ten of this method's conduction edges were within about 0.8 eV, as often high as low. MgO's was about 3 eV too low, and that of an oxide of Al and Ti 1.5 eV too high. So a change in the barrier for electrons between insulators was no better than predicting none.", "caveats": ["By our own rule, a cell is partly crystallised if its cations' strongest Bragg peak is over half a perfect crystal's. Glassy ones have 0.15 to 0.4 of it, and some lie between.", "The hybrid's gaps of these glasses can miss those of real films by about 2 eV either way. Silica's is 9.9 eV against a measured 8.9 (Afanas'ev and Stesmans, 2000), and MgO's barriers on GaN are 2.3 eV for holes and 0.1 for electrons, against a measured 1.2 and 2.8 (Supardan and colleagues, 2019)."], "quench_ps": 13.8, "partly_crystallised": false, "strongest_bragg_peak_of_the_cations": 0.155, "barriers_ev": {"electrons": 0.212, "holes": 2.668}, "r2scan_gap_at_one_k_point_ev": 0.037, "largest_force_left_ev_angstrom": 0.267, "structure_from_learned_potential": {"lattice_angstrom": [[9.228, 5.328, 0.0], [-9.228, 5.328, 0.0], [0.0, 0.0, 48.274]], "sites_fractional": [["Si", 0.9963, 0.4979, 0.5684], ["Si", 0.1715, 0.8384, 0.5681], ["Si", 0.0021, 0.0089, 0.5691], ["Si", 0.1681, 0.3363, 0.5656], ["Si", 0.3296, 0.6656, 0.5673], ["Si", 0.3354, 0.1735, 0.5674], ["Si", 0.5034, 0.5034, 0.5666], ["Si", 0.6632, 0.8297, 0.5708], ["Si", 0.496, 0.9957, 0.5685], ["Si", 0.6659, 0.3374, 0.5673], ["Si", 0.8375, 0.6709, 0.5688], ["Si", 0.8356, 0.1687, 0.5669], ["C", 0.1628, 0.6678, 0.5546], ["C", 0.3351, 0.0034, 0.5546], ["C", 0.1663, 0.1679, 0.5538], ["C", 0.3355, 0.5013, 0.554], ["C", 0.5002, 0.8333, 0.5549], ["C", 0.5024, 0.337, 0.5532], ["C", 0.6697, 0.6695, 0.5549], ["C", 0.8317, 0.9991, 0.5557], ["C", 0.6658, 0.1669, 0.5563], ["C", 0.8326, 0.5018, 0.5546], ["C", 0.0043, 0.841, 0.5561], ["C", 0.9997, 0.3347, 0.5535], ["Si", 0.1656, 0.6669, 0.5159], ["Si", 0.3335, 0.0001, 0.5157], ["Si", 0.1661, 0.1661, 0.5154], ["Si", 0.3339, 0.5002, 0.5153], ["Si", 0.5004, 0.8334, 0.5161], ["Si", 0.5006, 0.3342, 0.5151], ["Si", 0.6672, 0.6674, 0.516], ["Si", 0.8329, 0.9992, 0.5162], ["Si", 0.6662, 0.1664, 0.5161], ["Si", 0.8329, 0.5005, 0.5158], ["Si", 0.001, 0.8352, 0.5163], ["Si", 0.9998, 0.3337, 0.5152], ["C", 0.1667, 0.5, 0.5026], ["C", 0.3333, 0.8333, 0.5026], ["C", 0.1667, 1.0, 0.5026], ["C", 0.3333, 0.3333, 0.5026], ["C", 0.5, 0.6667, 0.5026], ["C", 0.5, 0.1667, 0.5026], ["C", 0.6667, 0.5, 0.5026], ["C", 0.8333, 0.8333, 0.5026], ["C", 0.6667, 1.0, 0.5026], ["C", 0.8333, 0.3333, 0.5026], ["C", 0.0, 0.6667, 0.5026], ["C", 0.0, 0.1667, 0.5026], ["Si", 0.1667, 0.5, 0.4634], ["Si", 0.3333, 0.8333, 0.4634], ["Si", 0.1667, 1.0, 0.4634], ["Si", 0.3333, 0.3333, 0.4634], ["Si", 0.5, 0.6667, 0.4634], ["Si", 0.5, 0.1667, 0.4634], ["Si", 0.6667, 0.5, 0.4634], ["Si", 0.8333, 0.8333, 0.4634], ["Si", 0.6667, 1.0, 0.4634], ["Si", 0.8333, 0.3333, 0.4634], ["Si", 0.0, 0.6667, 0.4634], ["Si", 0.0, 0.1667, 0.4634], ["C", 0.1667, 0.6667, 0.4503], ["C", 0.3333, 0.0, 0.4503], ["C", 0.1667, 0.1667, 0.4503], ["C", 0.3333, 0.5, 0.4503], ["C", 0.5, 0.8333, 0.4503], ["C", 0.5, 0.3333, 0.4503], ["C", 0.6667, 0.6667, 0.4503], ["C", 0.8333, 0.0, 0.4503], ["C", 0.6667, 0.1667, 0.4503], ["C", 0.8333, 0.5, 0.4503], ["C", 0.0, 0.8333, 0.4503], ["C", 0.0, 0.3333, 0.4503], ["Si", 0.1667, 0.6667, 0.4112], ["Si", 0.3333, 0.0, 0.4112], ["Si", 0.1667, 0.1667, 0.4112], ["Si", 0.3333, 0.5, 0.4112], ["Si", 0.5, 0.8333, 0.4112], ["Si", 0.5, 0.3333, 0.4112], ["Si", 0.6667, 0.6667, 0.4112], ["Si", 0.8333, 0.0, 0.4112], ["Si", 0.6667, 0.1667, 0.4112], ["Si", 0.8333, 0.5, 0.4112], ["Si", 0.0, 0.8333, 0.4112], ["Si", 0.0, 0.3333, 0.4112], ["C", 1.0, 0.5, 0.3983], ["C", 0.1667, 0.8333, 0.3983], ["C", 0.0, 0.0, 0.3983], ["C", 0.1667, 0.3333, 0.3983], ["C", 0.3333, 0.6667, 0.3983], ["C", 0.3333, 0.1667, 0.3983], ["C", 0.5, 0.5, 0.3983], ["C", 0.6667, 0.8333, 0.3983], ["C", 0.5, 1.0, 0.3983], ["C", 0.6667, 0.3333, 0.3983], ["C", 0.8333, 0.6667, 0.3983], ["C", 0.8333, 0.1667, 0.3983], ["Si", 1.0, 0.5, 0.359], ["Si", 0.1667, 0.8333, 0.359], ["Si", 0.0, 0.0, 0.359], ["Si", 0.1667, 0.3333, 0.359], ["Si", 0.3333, 0.6667, 0.359], ["Si", 0.3333, 0.1667, 0.359], ["Si", 0.5, 0.5, 0.359], ["Si", 0.6667, 0.8333, 0.359], ["Si", 0.5, 1.0, 0.359], ["Si", 0.6667, 0.3333, 0.359], ["Si", 0.8333, 0.6667, 0.359], ["Si", 0.8333, 0.1667, 0.359], ["C", 0.1667, 0.6667, 0.346], ["C", 0.3333, 0.0, 0.346], ["C", 0.1667, 0.1667, 0.346], ["C", 0.3333, 0.5, 0.346], ["C", 0.5, 0.8333, 0.346], ["C", 0.5, 0.3333, 0.346], ["C", 0.6667, 0.6667, 0.346], ["C", 0.8333, 0.0, 0.346], ["C", 0.6667, 0.1667, 0.346], ["C", 0.8333, 0.5, 0.346], ["C", 0.0, 0.8333, 0.346], ["C", 0.0, 0.3333, 0.346], ["H", 0.1667, 0.6667, 0.3238], ["H", 0.3333, 0.0, 0.3238], ["H", 0.1667, 0.1667, 0.3238], ["H", 0.3333, 0.5, 0.3238], ["H", 0.5, 0.8333, 0.3238], ["H", 0.5, 0.3333, 0.3238], ["H", 0.6667, 0.6667, 0.3238], ["H", 0.8333, 0.0, 0.3238], ["H", 0.6667, 0.1667, 0.3238], ["H", 0.8333, 0.5, 0.3238], ["H", 0.0, 0.8333, 0.3238], ["H", 0.0, 0.3333, 0.3238], ["Si", 0.9964, 0.4972, 0.999], ["Si", 0.1658, 0.8295, 0.9994], ["Si", 0.0043, 0.9991, 0.9997], ["Si", 0.1597, 0.3281, 0.998], ["Si", 0.3336, 0.6645, 0.9979], ["Si", 0.3347, 0.1711, 0.9981], ["Si", 0.5027, 0.5046, 0.9988], ["Si", 0.6749, 0.8423, 0.9946], ["Si", 0.496, 0.9985, 0.9977], ["Si", 0.6656, 0.3375, 0.0021], ["Si", 0.8343, 0.6695, 0.0026], ["Si", 0.8326, 0.1686, 0.9988], ["C", 0.1664, 0.6634, 0.0125], ["C", 0.3321, 0.0014, 0.012], ["C", 0.1682, 0.1677, 0.0129], ["C", 0.3312, 0.4974, 0.0117], ["C", 0.5016, 0.8341, 0.011], ["C", 0.4991, 0.3359, 0.0131], ["C", 0.6675, 0.6719, 0.0125], ["C", 0.8369, 0.0034, 0.0121], ["C", 0.6637, 0.1668, 0.0123], ["C", 0.8333, 0.5011, 0.0146], ["C", 0.0018, 0.8331, 0.0139], ["C", 0.9981, 0.3334, 0.0128], ["Si", 0.167, 0.6659, 0.0515], ["Si", 0.3332, 0.0003, 0.0512], ["Si", 0.1671, 0.1671, 0.0516], ["Si", 0.3327, 0.4995, 0.0511], ["Si", 0.5007, 0.8334, 0.0506], ["Si", 0.4992, 0.3337, 0.052], ["Si", 0.6662, 0.6683, 0.0515], ["Si", 0.8335, 0.0003, 0.0511], ["Si", 0.6659, 0.166, 0.0516], ["Si", 0.8337, 0.5001, 0.0528], ["Si", 0.0007, 0.8337, 0.0524], ["Si", 0.0, 0.3332, 0.0516], ["C", 0.1667, 0.5, 0.0651], ["C", 0.3333, 0.8333, 0.0651], ["C", 0.1667, 1.0, 0.0651], ["C", 0.3333, 0.3333, 0.0651], ["C", 0.5, 0.6667, 0.0651], ["C", 0.5, 0.1667, 0.0651], ["C", 0.6667, 0.5, 0.0651], ["C", 0.8333, 0.8333, 0.0651], ["C", 0.6667, 1.0, 0.0651], ["C", 0.8333, 0.3333, 0.0651], ["C", 0.0, 0.6667, 0.0651], ["C", 0.0, 0.1667, 0.0651], ["Si", 0.1667, 0.5, 0.1043], ["Si", 0.3333, 0.8333, 0.1043], ["Si", 0.1667, 1.0, 0.1043], ["Si", 0.3333, 0.3333, 0.1043], ["Si", 0.5, 0.6667, 0.1043], ["Si", 0.5, 0.1667, 0.1043], ["Si", 0.6667, 0.5, 0.1043], ["Si", 0.8333, 0.8333, 0.1043], ["Si", 0.6667, 1.0, 0.1043], ["Si", 0.8333, 0.3333, 0.1043], ["Si", 0.0, 0.6667, 0.1043], ["Si", 0.0, 0.1667, 0.1043], ["C", 0.1667, 0.6667, 0.1174], ["C", 0.3333, 0.0, 0.1174], ["C", 0.1667, 0.1667, 0.1174], ["C", 0.3333, 0.5, 0.1174], ["C", 0.5, 0.8333, 0.1174], ["C", 0.5, 0.3333, 0.1174], ["C", 0.6667, 0.6667, 0.1174], ["C", 0.8333, 0.0, 0.1174], ["C", 0.6667, 0.1667, 0.1174], ["C", 0.8333, 0.5, 0.1174], ["C", 0.0, 0.8333, 0.1174], ["C", 0.0, 0.3333, 0.1174], ["Si", 0.1667, 0.6667, 0.1565], ["Si", 0.3333, 0.0, 0.1565], ["Si", 0.1667, 0.1667, 0.1565], ["Si", 0.3333, 0.5, 0.1565], ["Si", 0.5, 0.8333, 0.1565], ["Si", 0.5, 0.3333, 0.1565], ["Si", 0.6667, 0.6667, 0.1565], ["Si", 0.8333, 0.0, 0.1565], ["Si", 0.6667, 0.1667, 0.1565], ["Si", 0.8333, 0.5, 0.1565], ["Si", 0.0, 0.8333, 0.1565], ["Si", 0.0, 0.3333, 0.1565], ["C", 1.0, 0.5, 0.1694], ["C", 0.1667, 0.8333, 0.1694], ["C", 0.0, 0.0, 0.1694], ["C", 0.1667, 0.3333, 0.1694], ["C", 0.3333, 0.6667, 0.1694], ["C", 0.3333, 0.1667, 0.1694], ["C", 0.5, 0.5, 0.1694], ["C", 0.6667, 0.8333, 0.1694], ["C", 0.5, 1.0, 0.1694], ["C", 0.6667, 0.3333, 0.1694], ["C", 0.8333, 0.6667, 0.1694], ["C", 0.8333, 0.1667, 0.1694], ["Si", 1.0, 0.5, 0.2086], ["Si", 0.1667, 0.8333, 0.2086], ["Si", 0.0, 0.0, 0.2086], ["Si", 0.1667, 0.3333, 0.2086], ["Si", 0.3333, 0.6667, 0.2086], ["Si", 0.3333, 0.1667, 0.2086], ["Si", 0.5, 0.5, 0.2086], ["Si", 0.6667, 0.8333, 0.2086], ["Si", 0.5, 1.0, 0.2086], ["Si", 0.6667, 0.3333, 0.2086], ["Si", 0.8333, 0.6667, 0.2086], ["Si", 0.8333, 0.1667, 0.2086], ["C", 0.1667, 0.6667, 0.2217], ["C", 0.3333, 0.0, 0.2217], ["C", 0.1667, 0.1667, 0.2217], ["C", 0.3333, 0.5, 0.2217], ["C", 0.5, 0.8333, 0.2217], ["C", 0.5, 0.3333, 0.2217], ["C", 0.6667, 0.6667, 0.2217], ["C", 0.8333, 0.0, 0.2217], ["C", 0.6667, 0.1667, 0.2217], ["C", 0.8333, 0.5, 0.2217], ["C", 0.0, 0.8333, 0.2217], ["C", 0.0, 0.3333, 0.2217], ["H", 0.1667, 0.6667, 0.2439], ["H", 0.3333, 0.0, 0.2439], ["H", 0.1667, 0.1667, 0.2439], ["H", 0.3333, 0.5, 0.2439], ["H", 0.5, 0.8333, 0.2439], ["H", 0.5, 0.3333, 0.2439], ["H", 0.6667, 0.6667, 0.2439], ["H", 0.8333, 0.0, 0.2439], ["H", 0.6667, 0.1667, 0.2439], ["H", 0.8333, 0.5, 0.2439], ["H", 0.0, 0.8333, 0.2439], ["H", 0.0, 0.3333, 0.2439], ["O", 0.8559, 0.177, 0.6013], ["Si", 0.568, 0.4123, 0.731], ["O", 0.9283, 0.7266, 0.7556], ["Ca", 0.4588, 0.5936, 0.7028], ["O", 0.0811, 0.0523, 0.9012], ["N", 0.485, 0.9284, 0.8842], ["Si", 0.4981, 0.3405, 0.613], ["Ca", 0.6798, 0.6675, 0.9377], ["O", 0.6623, 0.2744, 0.6742], ["Ca", 0.7883, 0.7648, 0.6366], ["Si", 0.7167, 0.8899, 0.6896], ["N", 0.6925, 0.8552, 0.9598], ["Ca", 0.1835, 0.2093, 0.8642], ["Ca", 0.495, 0.0217, 0.6779], ["N", 0.969, 0.4903, 0.9639], ["Si", 0.0371, 0.9182, 0.688], ["O", 0.6639, 0.0774, 0.8423], ["Ca", 0.4997, 0.8288, 0.9375], ["Si", 0.5252, 0.2916, 0.8327], ["Ca", 0.7244, 0.4115, 0.8839], ["N", 0.348, 0.1995, 0.6014], ["O", 0.5297, 0.7282, 0.8028], ["O", 0.2085, 0.8463, 0.9074], ["Ca", 0.0368, 0.8469, 0.8782], ["O", 0.2157, 0.9474, 0.7651], ["Ca", 0.7473, 0.7865, 0.7672], ["O", 0.4935, 0.0024, 0.9638], ["N", 0.6148, 0.4708, 0.8419], ["O", 0.6578, 0.8136, 0.6039], ["Si", 0.3733, 0.5774, 0.8873], ["O", 0.7735, 0.5398, 0.6533], ["Si", 0.7823, 0.6134, 0.8406], ["O", 0.5195, 0.6634, 0.9051], ["Ca", 0.0139, 0.6543, 0.6305], ["O", 0.7976, 0.7764, 0.8538], ["O", 0.8582, 0.6834, 0.6016], ["O", 0.0615, 0.9699, 0.8345], ["O", 0.6117, 0.7517, 0.6698], ["O", 0.0197, 0.9905, 0.9666], ["O", 0.3103, 0.7858, 0.6461], ["O", 0.8982, 0.5933, 0.8595], ["O", 0.6064, 0.5588, 0.7475], ["O", 0.5099, 0.5088, 0.9653], ["O", 0.6776, 0.3635, 0.9675], ["O", 0.2672, 0.7118, 0.8025], ["Si", 0.4312, 0.7928, 0.7914], ["Si", 0.6367, 0.4114, 0.6686], ["Ca", 0.9719, 0.1771, 0.8038], ["O", 0.0096, 0.0043, 0.7486], ["Si", 0.0096, 0.1995, 0.6154], ["O", 0.4956, 0.3559, 0.6468], ["Si", 0.09, 0.3751, 0.6725], ["O", 0.974, 0.4795, 0.6012], ["Ca", 0.7929, 0.5114, 0.7767], ["O", 0.6781, 0.3531, 0.7387], ["O", 0.3563, 0.2443, 0.8275], ["O", 0.223, 0.8104, 0.8551], ["O", 0.8343, 0.6542, 0.9684], ["O", 0.794, 0.5193, 0.9233], ["O", 0.3653, 0.0414, 0.6446], ["O", 0.5231, 0.1981, 0.8614], ["Ca", 0.2194, 0.1314, 0.6426], ["Ca", 0.6631, 0.1846, 0.9415], ["O", 0.581, 0.4567, 0.697], ["O", 0.3925, 0.7896, 0.7043], ["Ca", 0.6061, 0.8291, 0.8489], ["O", 0.4389, 0.7823, 0.7572], ["O", 0.3997, 0.2878, 0.7357], ["O", 0.8259, 0.1731, 0.9653], ["O", 0.7132, 0.2003, 0.8943], ["Ca", 0.1589, 0.205, 0.7237], ["O", 0.6471, 0.3384, 0.602], ["Si", 0.5049, 0.8732, 0.7292], ["O", 0.1626, 0.8196, 0.9661], ["Si", 0.6636, 0.1324, 0.8083], ["O", 0.1514, 0.3264, 0.5992], ["N", 0.8551, 0.6962, 0.8094], ["O", 0.5116, 0.4942, 0.6011], ["Si", 0.0628, 0.8833, 0.7484], ["N", 0.0217, 0.2389, 0.6482], ["O", 0.2693, 0.4805, 0.6735], ["Ca", 0.2272, 0.9104, 0.8129], ["O", 0.2654, 0.6504, 0.8939], ["O", 0.3967, 0.615, 0.8542], ["O", 0.7166, 0.0351, 0.6817], ["O", 0.2858, 0.406, 0.8933], ["O", 0.3429, 0.1864, 0.9643], ["Ca", 0.1605, 0.5737, 0.8408], ["O", 0.3295, 0.6585, 0.964], ["Ca", 0.9352, 0.0861, 0.9398], ["Si", 0.3044, 0.8219, 0.8844], ["Si", 0.8972, 0.8585, 0.8242], ["O", 0.4774, 0.9774, 0.6025], ["O", 0.8705, 0.8921, 0.6899], ["O", 0.0335, 0.3108, 0.7042], ["Si", 0.5921, 0.0956, 0.8721], ["O", 0.5538, 0.0421, 0.7286], ["Ca", 0.7867, 0.2414, 0.7104], ["O", 0.1403, 0.3102, 0.9646], ["O", 0.1508, 0.0884, 0.6867], ["O", 0.4983, 0.9708, 0.7973], ["O", 0.0221, 0.4838, 0.6655], ["N", 0.6044, 0.2554, 0.8051], ["Ca", 0.1537, 0.6496, 0.9389], ["O", 0.0906, 0.8549, 0.714], ["O", 0.1384, 0.3525, 0.8286], ["O", 0.0072, 0.0452, 0.6041], ["O", 0.3153, 0.6546, 0.5996], ["O", 0.0408, 0.8348, 0.6603], ["O", 0.8296, 0.9424, 0.8081], ["Ca", 0.458, 0.1329, 0.7615], ["Ca", 0.1911, 0.9955, 0.9394], ["Ca", 0.4201, 0.6458, 0.6352], ["O", 0.6457, 0.8452, 0.7222], ["Ca", 0.8263, 0.3228, 0.6354], ["O", 0.1912, 0.8509, 0.6028], ["Si", 0.3372, 0.9125, 0.6239], ["Ca", 0.3968, 0.4773, 0.8198], ["Si", 0.8289, 0.5079, 0.9556], ["Ca", 0.3261, 0.3639, 0.94], ["Ca", 0.1685, 0.7038, 0.6868]]}, "structure_after_r2scan": {"lattice_angstrom": [[9.228, 5.328, 0.0], [-9.228, 5.328, 0.0], [0.0, 0.0, 48.274]], "sites_fractional": [["Si", 0.9971, 0.4983, 0.5686], ["Si", 0.1721, 0.8364, 0.5684], ["Si", 0.0015, 0.0057, 0.5683], ["Si", 0.1678, 0.3349, 0.5658], ["Si", 0.3288, 0.6648, 0.5673], ["Si", 0.335, 0.172, 0.5676], ["Si", 0.5028, 0.5029, 0.5662], ["Si", 0.6627, 0.8307, 0.5694], ["Si", 0.4969, 0.9969, 0.5683], ["Si", 0.6669, 0.3369, 0.5669], ["Si", 0.8369, 0.6708, 0.5691], ["Si", 0.8364, 0.1683, 0.567], ["C", 0.1629, 0.667, 0.5548], ["C", 0.3346, 0.0025, 0.555], ["C", 0.1662, 0.1669, 0.5541], ["C", 0.3348, 0.5004, 0.5542], ["C", 0.4992, 0.8333, 0.5549], ["C", 0.5022, 0.3361, 0.5533], ["C", 0.6695, 0.6694, 0.555], ["C", 0.8318, 0.9988, 0.5555], ["C", 0.6669, 0.1669, 0.5565], ["C", 0.8331, 0.5024, 0.5549], ["C", 0.0044, 0.8388, 0.5564], ["C", 0.0002, 0.3348, 0.5539], ["Si", 0.1656, 0.6668, 0.5158], ["Si", 0.3332, 0.9999, 0.5158], ["Si", 0.1663, 0.166, 0.5153], ["Si", 0.3337, 0.5, 0.5153], ["Si", 0.5, 0.8333, 0.5159], ["Si", 0.5006, 0.3341, 0.515], ["Si", 0.6674, 0.6672, 0.5159], ["Si", 0.833, 0.9993, 0.5159], ["Si", 0.6666, 0.1664, 0.516], ["Si", 0.8331, 0.5007, 0.5158], ["Si", 0.0012, 0.8347, 0.5162], ["Si", 1.0, 0.3339, 0.5153], ["C", 0.1667, 0.5, 0.5026], ["C", 0.3333, 0.8333, 0.5026], ["C", 0.1667, 1.0, 0.5026], ["C", 0.3333, 0.3333, 0.5026], ["C", 0.5, 0.6667, 0.5026], ["C", 0.5, 0.1667, 0.5026], ["C", 0.6667, 0.5, 0.5026], ["C", 0.8333, 0.8333, 0.5026], ["C", 0.6667, 1.0, 0.5026], ["C", 0.8333, 0.3333, 0.5026], ["C", 0.0, 0.6667, 0.5026], ["C", 0.0, 0.1667, 0.5026], ["Si", 0.1667, 0.5, 0.4634], ["Si", 0.3333, 0.8333, 0.4634], ["Si", 0.1667, 1.0, 0.4634], ["Si", 0.3333, 0.3333, 0.4634], ["Si", 0.5, 0.6667, 0.4634], ["Si", 0.5, 0.1667, 0.4634], ["Si", 0.6667, 0.5, 0.4634], ["Si", 0.8333, 0.8333, 0.4634], ["Si", 0.6667, 1.0, 0.4634], ["Si", 0.8333, 0.3333, 0.4634], ["Si", 0.0, 0.6667, 0.4634], ["Si", 0.0, 0.1667, 0.4634], ["C", 0.1667, 0.6667, 0.4503], ["C", 0.3333, 0.0, 0.4503], ["C", 0.1667, 0.1667, 0.4503], ["C", 0.3333, 0.5, 0.4503], ["C", 0.5, 0.8333, 0.4503], ["C", 0.5, 0.3333, 0.4503], ["C", 0.6667, 0.6667, 0.4503], ["C", 0.8333, 0.0, 0.4503], ["C", 0.6667, 0.1667, 0.4503], ["C", 0.8333, 0.5, 0.4503], ["C", 0.0, 0.8333, 0.4503], ["C", 0.0, 0.3333, 0.4503], ["Si", 0.1667, 0.6667, 0.4112], ["Si", 0.3333, 0.0, 0.4112], ["Si", 0.1667, 0.1667, 0.4112], ["Si", 0.3333, 0.5, 0.4112], ["Si", 0.5, 0.8333, 0.4112], ["Si", 0.5, 0.3333, 0.4112], ["Si", 0.6667, 0.6667, 0.4112], ["Si", 0.8333, 0.0, 0.4112], ["Si", 0.6667, 0.1667, 0.4112], ["Si", 0.8333, 0.5, 0.4112], ["Si", 0.0, 0.8333, 0.4112], ["Si", 0.0, 0.3333, 0.4112], ["C", 1.0, 0.5, 0.3983], ["C", 0.1667, 0.8333, 0.3983], ["C", 0.0, 0.0, 0.3983], ["C", 0.1667, 0.3333, 0.3983], ["C", 0.3333, 0.6667, 0.3983], ["C", 0.3333, 0.1667, 0.3983], ["C", 0.5, 0.5, 0.3983], ["C", 0.6667, 0.8333, 0.3983], ["C", 0.5, 1.0, 0.3983], ["C", 0.6667, 0.3333, 0.3983], ["C", 0.8333, 0.6667, 0.3983], ["C", 0.8333, 0.1667, 0.3983], ["Si", 1.0, 0.5, 0.359], ["Si", 0.1667, 0.8333, 0.359], ["Si", 0.0, 0.0, 0.359], ["Si", 0.1667, 0.3333, 0.359], ["Si", 0.3333, 0.6667, 0.359], ["Si", 0.3333, 0.1667, 0.359], ["Si", 0.5, 0.5, 0.359], ["Si", 0.6667, 0.8333, 0.359], ["Si", 0.5, 1.0, 0.359], ["Si", 0.6667, 0.3333, 0.359], ["Si", 0.8333, 0.6667, 0.359], ["Si", 0.8333, 0.1667, 0.359], ["C", 0.1667, 0.6667, 0.346], ["C", 0.3333, 0.0, 0.346], ["C", 0.1667, 0.1667, 0.346], ["C", 0.3333, 0.5, 0.346], ["C", 0.5, 0.8333, 0.346], ["C", 0.5, 0.3333, 0.346], ["C", 0.6667, 0.6667, 0.346], ["C", 0.8333, 0.0, 0.346], ["C", 0.6667, 0.1667, 0.346], ["C", 0.8333, 0.5, 0.346], ["C", 0.0, 0.8333, 0.346], ["C", 0.0, 0.3333, 0.346], ["H", 0.1667, 0.6667, 0.3238], ["H", 0.3333, 0.0, 0.3238], ["H", 0.1667, 0.1667, 0.3238], ["H", 0.3333, 0.5, 0.3238], ["H", 0.5, 0.8333, 0.3238], ["H", 0.5, 0.3333, 0.3238], ["H", 0.6667, 0.6667, 0.3238], ["H", 0.8333, 0.0, 0.3238], ["H", 0.6667, 0.1667, 0.3238], ["H", 0.8333, 0.5, 0.3238], ["H", 0.0, 0.8333, 0.3238], ["H", 0.0, 0.3333, 0.3238], ["Si", 0.9953, 0.4941, 0.9994], ["Si", 0.1648, 0.8279, 0.9994], ["Si", 0.0021, 0.9978, 0.9989], ["Si", 0.1624, 0.3283, 0.9982], ["Si", 0.3316, 0.6619, 0.9987], ["Si", 0.3339, 0.168, 0.9978], ["Si", 0.5036, 0.5028, 0.9996], ["Si", 0.6697, 0.8354, 0.9976], ["Si", 0.4948, 0.9941, 0.9985], ["Si", 0.6647, 0.3345, 0.0023], ["Si", 0.8343, 0.6665, 0.0024], ["Si", 0.8321, 0.1634, 0.9991], ["C", 0.1643, 0.6611, 0.0127], ["C", 0.3309, 0.9984, 0.012], ["C", 0.1669, 0.1648, 0.0125], ["C", 0.3315, 0.4955, 0.012], ["C", 0.4984, 0.83, 0.0122], ["C", 0.4979, 0.3324, 0.0131], ["C", 0.6677, 0.6672, 0.0135], ["C", 0.8355, 0.9994, 0.0127], ["C", 0.6634, 0.1637, 0.012], ["C", 0.832, 0.4982, 0.0147], ["C", 0.0003, 0.8317, 0.0133], ["C", 0.9979, 0.3293, 0.0127], ["Si", 0.1666, 0.6657, 0.0517], ["Si", 0.3332, 0.0002, 0.0513], ["Si", 0.1671, 0.1667, 0.0515], ["Si", 0.3329, 0.4991, 0.0514], ["Si", 0.5001, 0.8329, 0.0514], ["Si", 0.499, 0.3332, 0.052], ["Si", 0.6668, 0.6679, 0.0522], ["Si", 0.8338, 0.9998, 0.0517], ["Si", 0.6661, 0.1659, 0.0517], ["Si", 0.8338, 0.5001, 0.0529], ["Si", 0.0006, 0.8338, 0.0521], ["Si", 0.0002, 0.3329, 0.0517], ["C", 0.1667, 0.5, 0.0651], ["C", 0.3333, 0.8333, 0.0651], ["C", 0.1667, 1.0, 0.0651], ["C", 0.3333, 0.3333, 0.0651], ["C", 0.5, 0.6667, 0.0651], ["C", 0.5, 0.1667, 0.0651], ["C", 0.6667, 0.5, 0.0651], ["C", 0.8333, 0.8333, 0.0651], ["C", 0.6667, 1.0, 0.0651], ["C", 0.8333, 0.3333, 0.0651], ["C", 0.0, 0.6667, 0.0651], ["C", 0.0, 0.1667, 0.0651], ["Si", 0.1667, 0.5, 0.1043], ["Si", 0.3333, 0.8333, 0.1043], ["Si", 0.1667, 1.0, 0.1043], ["Si", 0.3333, 0.3333, 0.1043], ["Si", 0.5, 0.6667, 0.1043], ["Si", 0.5, 0.1667, 0.1043], ["Si", 0.6667, 0.5, 0.1043], ["Si", 0.8333, 0.8333, 0.1043], ["Si", 0.6667, 1.0, 0.1043], ["Si", 0.8333, 0.3333, 0.1043], ["Si", 0.0, 0.6667, 0.1043], ["Si", 0.0, 0.1667, 0.1043], ["C", 0.1667, 0.6667, 0.1174], ["C", 0.3333, 0.0, 0.1174], ["C", 0.1667, 0.1667, 0.1174], ["C", 0.3333, 0.5, 0.1174], ["C", 0.5, 0.8333, 0.1174], ["C", 0.5, 0.3333, 0.1174], ["C", 0.6667, 0.6667, 0.1174], ["C", 0.8333, 0.0, 0.1174], ["C", 0.6667, 0.1667, 0.1174], ["C", 0.8333, 0.5, 0.1174], ["C", 0.0, 0.8333, 0.1174], ["C", 0.0, 0.3333, 0.1174], ["Si", 0.1667, 0.6667, 0.1565], ["Si", 0.3333, 0.0, 0.1565], ["Si", 0.1667, 0.1667, 0.1565], ["Si", 0.3333, 0.5, 0.1565], ["Si", 0.5, 0.8333, 0.1565], ["Si", 0.5, 0.3333, 0.1565], ["Si", 0.6667, 0.6667, 0.1565], ["Si", 0.8333, 0.0, 0.1565], ["Si", 0.6667, 0.1667, 0.1565], ["Si", 0.8333, 0.5, 0.1565], ["Si", 0.0, 0.8333, 0.1565], ["Si", 0.0, 0.3333, 0.1565], ["C", 1.0, 0.5, 0.1694], ["C", 0.1667, 0.8333, 0.1694], ["C", 0.0, 0.0, 0.1694], ["C", 0.1667, 0.3333, 0.1694], ["C", 0.3333, 0.6667, 0.1694], ["C", 0.3333, 0.1667, 0.1694], ["C", 0.5, 0.5, 0.1694], ["C", 0.6667, 0.8333, 0.1694], ["C", 0.5, 1.0, 0.1694], ["C", 0.6667, 0.3333, 0.1694], ["C", 0.8333, 0.6667, 0.1694], ["C", 0.8333, 0.1667, 0.1694], ["Si", 1.0, 0.5, 0.2086], ["Si", 0.1667, 0.8333, 0.2086], ["Si", 0.0, 0.0, 0.2086], ["Si", 0.1667, 0.3333, 0.2086], ["Si", 0.3333, 0.6667, 0.2086], ["Si", 0.3333, 0.1667, 0.2086], ["Si", 0.5, 0.5, 0.2086], ["Si", 0.6667, 0.8333, 0.2086], ["Si", 0.5, 1.0, 0.2086], ["Si", 0.6667, 0.3333, 0.2086], ["Si", 0.8333, 0.6667, 0.2086], ["Si", 0.8333, 0.1667, 0.2086], ["C", 0.1667, 0.6667, 0.2217], ["C", 0.3333, 0.0, 0.2217], ["C", 0.1667, 0.1667, 0.2217], ["C", 0.3333, 0.5, 0.2217], ["C", 0.5, 0.8333, 0.2217], ["C", 0.5, 0.3333, 0.2217], ["C", 0.6667, 0.6667, 0.2217], ["C", 0.8333, 0.0, 0.2217], ["C", 0.6667, 0.1667, 0.2217], ["C", 0.8333, 0.5, 0.2217], ["C", 0.0, 0.8333, 0.2217], ["C", 0.0, 0.3333, 0.2217], ["H", 0.1667, 0.6667, 0.2439], ["H", 0.3333, 0.0, 0.2439], ["H", 0.1667, 0.1667, 0.2439], ["H", 0.3333, 0.5, 0.2439], ["H", 0.5, 0.8333, 0.2439], ["H", 0.5, 0.3333, 0.2439], ["H", 0.6667, 0.6667, 0.2439], ["H", 0.8333, 0.0, 0.2439], ["H", 0.6667, 0.1667, 0.2439], ["H", 0.8333, 0.5, 0.2439], ["H", 0.0, 0.8333, 0.2439], ["H", 0.0, 0.3333, 0.2439], ["O", 0.8583, 0.174, 0.6018], ["Si", 0.5867, 0.4114, 0.7297], ["O", 0.9323, 0.8078, 0.7656], ["Ca", 0.4757, 0.5916, 0.6986], ["O", 0.0585, 0.0177, 0.9005], ["N", 0.488, 0.8909, 0.8867], ["Si", 0.5015, 0.3416, 0.612], ["Ca", 0.6872, 0.6634, 0.9361], ["O", 0.6567, 0.2585, 0.6735], ["Ca", 0.8122, 0.8149, 0.6319], ["Si", 0.7336, 0.8896, 0.6897], ["N", 0.6802, 0.835, 0.9626], ["Ca", 0.1517, 0.182, 0.866], ["Ca", 0.4954, 0.0091, 0.6763], ["N", 0.9663, 0.4825, 0.9643], ["Si", 0.0557, 0.9163, 0.6923], ["O", 0.6832, 0.0549, 0.8466], ["Ca", 0.4927, 0.8128, 0.9371], ["Si", 0.5079, 0.2367, 0.8397], ["Ca", 0.7458, 0.3769, 0.8846], ["N", 0.3498, 0.1986, 0.6019], ["O", 0.4902, 0.6466, 0.8011], ["O", 0.2143, 0.8365, 0.9068], ["Ca", 0.0363, 0.8223, 0.8758], ["O", 0.2324, 0.968, 0.7717], ["Ca", 0.6949, 0.7615, 0.7694], ["O", 0.4913, 0.988, 0.9647], ["N", 0.6142, 0.4168, 0.8452], ["O", 0.6556, 0.8186, 0.6031], ["Si", 0.3514, 0.5431, 0.8892], ["O", 0.7832, 0.5219, 0.653], ["Si", 0.7797, 0.5556, 0.839], ["O", 0.4872, 0.6089, 0.9104], ["Ca", 0.002, 0.6507, 0.6312], ["O", 0.7989, 0.7191, 0.8527], ["O", 0.8545, 0.6873, 0.6024], ["O", 0.0477, 0.92, 0.8301], ["O", 0.6341, 0.7554, 0.6687], ["O", 0.0108, 0.9939, 0.9655], ["O", 0.3461, 0.7976, 0.6462], ["O", 0.9073, 0.5392, 0.8556], ["O", 0.6407, 0.5652, 0.7447], ["O", 0.5204, 0.5135, 0.9663], ["O", 0.6759, 0.3567, 0.9676], ["O", 0.2454, 0.6735, 0.7984], ["Si", 0.4138, 0.74, 0.7925], ["Si", 0.6409, 0.4002, 0.6673], ["Ca", 0.9882, 0.1215, 0.8007], ["O", 0.0752, 0.0898, 0.7584], ["Si", 0.0106, 0.1907, 0.6153], ["O", 0.5002, 0.3557, 0.6463], ["Si", 0.0871, 0.3569, 0.672], ["O", 0.9766, 0.4826, 0.6017], ["Ca", 0.8514, 0.5738, 0.7637], ["O", 0.6989, 0.3551, 0.738], ["O", 0.3387, 0.1961, 0.8395], ["O", 0.2276, 0.7847, 0.8549], ["O", 0.832, 0.6461, 0.968], ["O", 0.7933, 0.5075, 0.9227], ["O", 0.355, 0.0327, 0.6456], ["O", 0.5317, 0.1622, 0.8689], ["Ca", 0.2417, 0.1598, 0.6446], ["Ca", 0.6593, 0.1709, 0.9435], ["O", 0.5895, 0.448, 0.6959], ["O", 0.3949, 0.766, 0.7071], ["Ca", 0.6012, 0.7899, 0.8446], ["O", 0.4741, 0.7931, 0.7605], ["O", 0.4205, 0.2939, 0.7372], ["O", 0.8259, 0.1551, 0.9655], ["O", 0.7272, 0.1595, 0.899], ["Ca", 0.1851, 0.229, 0.7211], ["O", 0.6499, 0.3394, 0.6019], ["Si", 0.5145, 0.8649, 0.7297], ["O", 0.1584, 0.8163, 0.9662], ["Si", 0.639, 0.0735, 0.8127], ["O", 0.1516, 0.3194, 0.5997], ["N", 0.8341, 0.6326, 0.8075], ["O", 0.511, 0.4946, 0.6011], ["Si", 0.0859, 0.9411, 0.7559], ["N", 0.028, 0.219, 0.6487], ["O", 0.2667, 0.4621, 0.6758], ["Ca", 0.2686, 0.9314, 0.8165], ["O", 0.255, 0.6268, 0.8955], ["O", 0.3904, 0.5793, 0.8566], ["O", 0.723, 0.0296, 0.6823], ["O", 0.2481, 0.3721, 0.8957], ["O", 0.3396, 0.1794, 0.964], ["Ca", 0.1359, 0.5423, 0.8375], ["O", 0.3262, 0.6549, 0.9651], ["Ca", 0.9724, 0.1275, 0.9372], ["Si", 0.3054, 0.7983, 0.8845], ["Si", 0.8835, 0.7994, 0.821], ["O", 0.4815, 0.9838, 0.6025], ["O", 0.8901, 0.898, 0.6908], ["O", 0.0283, 0.2973, 0.7039], ["Si", 0.6043, 0.0592, 0.8763], ["O", 0.5525, 0.0307, 0.7285], ["Ca", 0.7892, 0.2315, 0.7088], ["O", 0.1504, 0.316, 0.9645], ["O", 0.1682, 0.0848, 0.687], ["O", 0.5003, 0.8921, 0.8107], ["O", 0.0226, 0.4657, 0.6641], ["N", 0.5332, 0.1535, 0.8116], ["Ca", 0.1513, 0.6442, 0.9395], ["O", 0.0967, 0.8914, 0.7238], ["O", 0.1296, 0.3136, 0.8278], ["O", 0.0008, 0.0332, 0.6042], ["O", 0.314, 0.6535, 0.5998], ["O", 0.0626, 0.8011, 0.6717], ["O", 0.8017, 0.8849, 0.8107], ["Ca", 0.4686, 0.1338, 0.7607], ["Ca", 0.1829, 0.9858, 0.9383], ["Ca", 0.4521, 0.6599, 0.6301], ["O", 0.6566, 0.8409, 0.722], ["Ca", 0.8264, 0.3215, 0.6336], ["O", 0.1917, 0.844, 0.6038], ["Si", 0.3419, 0.9128, 0.6237], ["Ca", 0.3809, 0.4247, 0.8237], ["Si", 0.8265, 0.4992, 0.9552], ["Ca", 0.3428, 0.3733, 0.9402], ["Ca", 0.1915, 0.6789, 0.682]]}, "definitions": "The barrier for holes is the channel's valence edge less the insulator's, and that for electrons is the insulator's conduction edge less the channel's. By our own rule, the glass's valence edge passes over one filled level for every 20 anions, which in oxides usually puts it 0.2 to 0.7 eV under the highest, and with nitrogen can put it further. Its conduction edge passes over up to as many empty levels that are spread over fewer than ten atoms.", "run_times": ["r²SCAN and HSE06 on the channel's crystal (8 atoms): 8 s on 16 vCPUs (Intel Xeon).", "melt, quench and vibrations of the glass with PET-MAD, 6 runs (117 atoms): 2,469 to 2,604 s each on 4 vCPUs (AMD EPYC).", "r²SCAN relaxation of the glass in the DFT code, 6 runs (117 atoms): 435 to 761 s each on 16 vCPUs (Intel Xeon).", "levels of the glass in the DFT code, once with HSE06 and twice with dielectric-dependent PBE0, 6 runs (117 atoms): 276 to 743 s each on 16 vCPUs (AMD EPYC, Intel Xeon).", "melt and quench of the insulator on the channel with PET-MAD, 10 runs (289 atoms): 979 to 1,492 s each on 16 vCPUs (AMD EPYC, Intel Xeon).", "r²SCAN relaxation of the stack in the DFT code, 10 runs (385 atoms): 269 to 804 s each on 16 vCPUs (AMD EPYC, Intel Xeon)."]}